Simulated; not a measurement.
{"material": "amorphous Nb₃₀Ti₂₇Ta₂₆La₁₇ oxide", "family": "optical oxide films and glasses", "design": {"base": "Ti", "second": "Ta", "second_percent": 26, "third": "La", "third_percent": 17, "fourth": "Nb", "fourth_percent": 30}, "nominal_atomic_percent": {"La": 5.32, "Nb": 9.39, "O": 68.7, "Ta": 8.14, "Ti": 8.45}, "method": "One cell of this glass, which learned potentials quenched from the melt and DFT then relaxed. One cell's values scatter about the glass's. Springs kept the hot anions from pairing. So fast a quench leaves more disorder than a real glass has, and the composition may really crystallise or unmix. VASP then calculated the cells in r²SCAN+rVV10 at one k-point, without spin. A cell counts as relaxed if no force is over 0.15 eV/Å. A learned potential proposes how the ions follow a strain or a field, and directions in which it slides are pinned. That can leave one cell's modulus a fifth too high. The moduli are Voigt's averages, an upper bound. Neighbours are counted within 1.32 times the cation's usual distance to its three nearest anions, and their means are over the cations. The mean bond length averages each kind of bond's median. The formation energy is from the elements' crystals and molecules, whose runs had their own cutoff and k-meshes, with no correction. The electrons' responses are plain r²SCAN's. The spectrum is of independent electrons on a finer mesh, with the empty bands raised by HSE06's shift. Tauc's line is fitted where α is 30,000 to 200,000 per cm, and no gap is given where it ends well below the cells' lowest transitions. The index is at 633 nm, from ε∞ in a finite field, with that spectrum's dispersion.", "check_against_measurements": {"summary": "Against measurements on dense films and bulk glasses of oxides and oxynitrides, this method's mean error, and its root-mean-square error in a change, were: density 1% low and 5% (45 cases); Young's modulus 18% low and 21% (29 cases); index 1% high and 3% (34 cases); dielectric constant κ 3% low and 37% (76 cases); Tauc gap 13% low and 23% (31 cases, and 1 with no value). Over amorphous materials of all sorts, they were 1% high and 2% for 50 bond lengths, and 1% high and 13% for 53 coordination numbers. No formation energy or thermal conductivity was compared.", "properties": {"density": {"bar": "met", "least_change_taken_as_resolved": "12%"}, "Young's modulus": {"bar": "missed, with an error in a change of 21% (23% among films), against a bar of 11% and 64% for predicting no change", "least_change_taken_as_resolved": "26%"}, "refractive index": {"bar": "missed, with an error in a change of 4.1% among films, against a bar of 3.5% and 19% for predicting no change", "least_change_taken_as_resolved": "7%"}, "dielectric constant κ": {"bar": "missed, with an error in a change of 37% (45% among films), against a bar of 15% and 90% for predicting no change", "least_change_taken_as_resolved": "57%"}, "Tauc gap": {"bar": "missed, with an error in a change of 23%, against a bar of 9% and 39% for predicting no change", "least_change_taken_as_resolved": "26%"}, "mean bond length": {"bar": "missed, with an error in a change of 2.7% among films, against a bar of 2% and 22% for predicting no change", "least_change_taken_as_resolved": "4%"}, "mean coordination number": {"bar": "missed, with an error in a change of 13% (15% among films), against a bar of 10% and 69% for predicting no change", "least_change_taken_as_resolved": "17%"}}}, "atoms_in_the_cell": {"La": 6, "Nb": 10, "O": 70, "Ta": 8, "Ti": 8}, "density_g_per_cm3": 5.467, "youngs_modulus_gpa": 90.934, "mean_coordination": 6.094, "mean_bond_length_angstrom": 2.113, "formation_energy_ev_per_atom": -3.2, "static_dielectric_constant": 23.798, "refractive_index": 2.145, "tauc_gap_ev": 4.383, "bulk_modulus_gpa": 81.929, "shear_modulus_gpa": 34.575, "electronic_dielectric_constant": 4.397, "hse06_gap_between_levels_at_gamma_ev": 4.168, "failures": [], "structure_from_the_learned_potential": {"cubic_cell_side_angstrom": 11.305, "positions_angstrom": {"La": [[1.434, 7.334, 0.169], [4.301, 2.455, 4.757], [1.006, 0.392, 5.269], [6.919, 8.582, 7.098], [6.523, 4.58, 1.571], [9.012, 5.842, 5.323]], "Nb": [[3.312, 5.45, 2.994], [4.001, 3.536, 9.718], [4.711, 5.947, 6.63], [7.004, 3.234, 7.119], [4.661, 0.672, 7.844], [5.237, 6.477, 9.769], [8.821, 10.437, 1.421], [10.85, 8.162, 8.451], [8.316, 2.762, 10.143], [5.148, 8.293, 0.981]], "O": [[5.06, 4.778, 10.825], [8.415, 9.53, 11.153], [8.835, 4.819, 1.496], [7.059, 6.984, 9.16], [5.783, 0.524, 9.515], [10.106, 6.952, 9.678], [1.115, 8.231, 9.349], [3.362, 8.682, 1.525], [7.246, 2.749, 0.242], [7.978, 10.941, 3.328], [5.461, 4.094, 6.233], [10.71, 0.877, 7.143], [4.943, 6.662, 2.339], [6.115, 8.87, 2.482], [9.407, 9.017, 2.464], [10.75, 2.117, 4.943], [8.743, 4.576, 9.918], [0.072, 3.185, 2.31], [0.867, 9.247, 1.864], [9.056, 7.358, 7.409], [2.266, 4.102, 9.805], [9.976, 7.903, 4.582], [8.595, 0.687, 9.939], [1.983, 2.452, 4.671], [10.497, 5.0, 3.696], [6.048, 1.583, 6.721], [8.74, 10.425, 6.245], [11.045, 6.848, 1.907], [1.319, 0.679, 2.286], [3.915, 7.454, 10.55], [7.483, 8.489, 4.689], [6.236, 6.963, 0.18], [6.18, 2.098, 2.96], [4.163, 2.063, 10.945], [8.451, 3.173, 5.757], [2.832, 10.488, 3.865], [5.258, 11.302, 4.364], [4.477, 6.056, 4.597], [0.141, 5.032, 11.299], [10.313, 9.99, 8.556], [1.925, 4.922, 4.1], [2.524, 10.794, 0.116], [7.125, 0.103, 0.988], [6.415, 6.592, 5.897], [6.649, 3.174, 8.961], [5.431, 9.826, 11.026], [8.079, 4.929, 7.451], [4.567, 5.065, 8.463], [4.952, 7.378, 7.913], [2.865, 6.344, 6.517], [2.528, 5.778, 1.388], [0.274, 7.535, 6.797], [1.42, 7.671, 4.096], [1.242, 2.111, 11.15], [10.143, 2.627, 11.075], [10.83, 10.241, 4.251], [11.036, 4.304, 6.053], [3.949, 2.474, 8.166], [5.146, 10.262, 7.051], [7.27, 5.944, 3.51], [2.396, 9.378, 6.189], [4.84, 8.536, 5.023], [4.436, 0.065, 1.692], [3.414, 0.626, 6.252], [11.006, 3.323, 8.465], [7.656, 10.164, 8.582], [10.174, 0.323, 1.211], [3.395, 11.275, 9.121], [4.282, 3.911, 2.771], [8.649, 2.047, 7.939]], "Ta": [[2.362, 10.391, 1.993], [4.204, 0.144, 10.849], [6.028, 7.26, 3.936], [10.124, 2.716, 6.694], [0.361, 3.528, 10.209], [6.125, 0.33, 2.686], [9.033, 9.681, 4.506], [4.024, 10.133, 5.417]], "Ti": [[0.167, 1.702, 1.257], [8.598, 6.117, 8.826], [9.202, 11.299, 7.984], [7.279, 10.745, 10.231], [11.183, 8.149, 3.141], [10.494, 4.962, 1.82], [1.785, 7.667, 5.87], [0.476, 3.69, 4.37]]}}, "structure_relaxed_by_dft": {"cubic_cell_side_angstrom": 11.27, "positions_angstrom": {"La": [[1.416, 7.327, 0.127], [4.281, 2.429, 4.732], [0.99, 0.402, 5.213], [6.882, 8.561, 7.07], [6.487, 4.518, 1.601], [8.946, 5.827, 5.322]], "Nb": [[3.27, 5.462, 2.975], [4.027, 3.534, 9.698], [4.692, 5.914, 6.614], [6.972, 3.252, 7.134], [4.646, 0.681, 7.829], [5.258, 6.478, 9.743], [8.801, 10.384, 1.405], [10.838, 8.123, 8.395], [8.334, 2.736, 10.127], [5.131, 8.27, 0.99]], "O": [[5.111, 4.77, 10.799], [8.388, 9.477, 11.098], [8.802, 4.843, 1.439], [7.067, 7.067, 9.175], [5.765, 0.537, 9.508], [10.097, 6.98, 9.686], [1.174, 8.157, 9.222], [3.331, 8.641, 1.537], [7.272, 2.716, 0.267], [7.965, 10.899, 3.316], [5.418, 4.076, 6.187], [10.678, 0.874, 7.125], [4.911, 6.653, 2.315], [6.09, 8.881, 2.491], [9.343, 8.95, 2.446], [10.69, 2.126, 4.909], [8.714, 4.565, 9.863], [0.093, 3.198, 2.287], [0.821, 9.23, 1.813], [9.048, 7.318, 7.399], [2.291, 4.134, 9.779], [9.966, 7.852, 4.562], [8.604, 0.665, 9.903], [1.965, 2.453, 4.623], [10.411, 4.97, 3.675], [6.005, 1.585, 6.697], [8.746, 10.381, 6.223], [11.024, 6.826, 1.889], [1.316, 0.685, 2.309], [3.913, 7.419, 10.529], [7.49, 8.418, 4.676], [6.247, 6.976, 0.194], [6.154, 2.089, 2.952], [4.164, 2.079, 10.938], [8.425, 3.235, 5.77], [2.81, 10.424, 3.862], [5.232, 11.237, 4.35], [4.424, 6.078, 4.577], [0.144, 5.034, 11.24], [10.303, 9.946, 8.546], [1.871, 4.949, 4.079], [2.495, 10.752, 0.11], [7.101, 0.084, 0.971], [6.389, 6.552, 5.871], [6.615, 3.112, 8.969], [5.398, 9.787, 10.97], [7.901, 4.973, 7.485], [4.628, 5.038, 8.447], [4.931, 7.355, 7.904], [2.841, 6.251, 6.535], [2.513, 5.762, 1.353], [0.251, 7.447, 6.725], [1.45, 7.646, 4.053], [1.28, 2.112, 11.127], [10.141, 2.627, 11.036], [10.83, 10.148, 4.204], [11.015, 4.311, 6.031], [3.911, 2.477, 8.148], [5.108, 10.227, 7.057], [7.218, 5.892, 3.5], [2.374, 9.289, 6.189], [4.865, 8.514, 5.043], [4.423, 0.056, 1.688], [3.379, 0.612, 6.232], [10.982, 3.329, 8.429], [7.62, 10.175, 8.529], [10.154, 0.314, 1.205], [3.371, 0.01, 9.109], [4.234, 3.918, 2.777], [8.618, 2.064, 7.914]], "Ta": [[2.336, 10.346, 1.982], [4.19, 0.155, 10.838], [5.995, 7.241, 3.919], [10.105, 2.718, 6.674], [0.409, 3.534, 10.167], [6.116, 0.304, 2.69], [9.011, 9.627, 4.494], [3.982, 10.089, 5.425]], "Ti": [[0.186, 1.703, 1.253], [8.57, 6.143, 8.849], [9.198, 11.262, 7.989], [7.245, 10.698, 10.2], [11.164, 8.134, 3.136], [10.457, 4.975, 1.796], [1.781, 7.583, 5.841], [0.461, 3.702, 4.335]]}}, "run_times": ["melt and quench on the learned potential PET-MAD-S 1.6 (with VASP's single points, to correct its pressure), 6 runs (96 to 102 atoms): 8,711 to 10,808 s each on 4 vCPUs (AMD EPYC).", "r²SCAN+rVV10 relaxation in VASP, 6 runs (96 to 102 atoms): 891 to 2,212 s each on 16 vCPUs (AMD EPYC, Intel Xeon).", "r²SCAN response to a field in VASP, 4 runs (96 to 102 atoms): 3,195 to 4,501 s each on 16 vCPUs (AMD EPYC, Intel Xeon).", "r²SCAN+rVV10 force constants in VASP, 4 runs (96 to 102 atoms): 849 to 1,607 s each on 16 vCPUs (AMD EPYC).", "r²SCAN+rVV10 elastic constants in VASP, 6 runs (96 to 102 atoms): 1,166 to 1,821 s each on 16 vCPUs (AMD EPYC, Intel Xeon).", "HSE06 levels in VASP, 4 runs (96 to 102 atoms): 169 to 472 s each on 16 vCPUs (AMD EPYC, Intel Xeon).", "r²SCAN optical spectrum in VASP, 4 runs (96 to 102 atoms): 1,141 to 1,254 s each on 16 vCPUs (AMD EPYC, Intel Xeon).", "r²SCAN response to a field in VASP (again, by damped steps, as the Born charges had missed their sum rule) (99 atoms): 7,347 s on 16 vCPUs (AMD EPYC)."]}